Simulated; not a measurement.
{"material": "amorphous Sn₆₇In₂₄Zn₉ oxide", "nominal_atomic_percent": {"In": 8.6, "O": 64.16, "Sn": 24.01, "Zn": 3.23}, "how_its_cells_were_made": "The learned potential PET-MAD-S 1.6 cooled 6 melts of about 100 atoms (starting temperature 3400 to 3900 K) at 75 to 86 K/ps, with its pressure corrected to DFT's, to 45% of their starting temperature, and then to 300 K in a few ps. VASP, in r²SCAN+rVV10 without spin, then relaxed each glass's atoms and volume at 0 K. Springs kept the hot anions from pairing. So fast a quench leaves more disorder than a real glass has, and the composition may really crystallise or unmix.", "cell": "Number 4 of 6. One cell's values scatter about the glass's.", "atoms_in_the_cell": {"In": 8, "O": 63, "Sn": 24, "Zn": 3}, "structure": {"method": "A learned potential's quench, last relaxed in r²SCAN+rVV10 by our DFT code.", "cubic_cell_side_angstrom": 10.928, "positions_angstrom": {"In": [[10.49, 5.76, 6.04], [6.66, 9.02, 0.05], [0.42, 6.78, 2.27], [4.28, 1.28, 0.41], [5.83, 8.54, 7.68], [7.3, 1.01, 1.67], [10.29, 2.95, 3.86], [2.73, 10.35, 6.42]], "O": [[1.46, 10.85, 4.84], [0.2, 10.5, 0.19], [4.21, 0.7, 4.52], [5.71, 1.89, 8.21], [2.7, 2.97, 4.48], [9.49, 5.88, 1.51], [6.77, 10.09, 2.91], [3.14, 2.34, 1.83], [0.51, 3.97, 5.42], [9.53, 3.04, 1.62], [3.12, 5.44, 0.91], [1.8, 8.37, 5.71], [5.23, 8.34, 9.67], [2.62, 6.66, 9.24], [8.56, 1.11, 10.86], [9.42, 6.01, 9.7], [5.97, 0.0, 0.35], [0.34, 7.57, 0.36], [4.56, 5.06, 3.29], [10.25, 10.23, 6.97], [8.34, 9.31, 9.54], [0.94, 6.03, 7.57], [8.58, 1.55, 7.89], [6.83, 5.28, 2.3], [8.46, 8.66, 1.09], [2.75, 9.09, 8.05], [0.79, 2.3, 10.93], [7.49, 9.7, 6.98], [0.6, 1.59, 2.81], [7.57, 7.2, 7.83], [2.34, 7.05, 3.09], [9.14, 0.3, 2.35], [2.93, 5.44, 5.62], [5.92, 2.61, 10.62], [3.74, 4.07, 7.54], [3.16, 1.48, 6.88], [9.07, 10.02, 4.75], [3.24, 3.1, 10.09], [5.38, 3.34, 5.4], [10.36, 5.95, 4.0], [6.29, 4.51, 7.75], [9.89, 7.74, 6.09], [0.59, 4.79, 10.58], [2.94, 8.34, 0.4], [10.66, 8.65, 3.2], [1.15, 4.52, 2.46], [5.95, 2.16, 2.6], [8.24, 3.74, 9.75], [9.71, 1.84, 5.5], [4.88, 10.03, 6.41], [9.17, 4.59, 7.1], [0.91, 2.67, 7.88], [6.75, 0.83, 5.36], [3.19, 10.54, 2.26], [5.18, 7.65, 1.48], [6.33, 5.83, 4.96], [7.71, 7.55, 3.51], [8.3, 3.9, 4.05], [4.69, 8.44, 3.96], [5.45, 5.5, 9.99], [4.54, 7.02, 7.0], [3.07, 0.45, 9.91], [10.73, 8.29, 8.89]], "Sn": [[10.44, 1.21, 1.07], [5.1, 1.57, 6.33], [5.77, 6.8, 3.24], [2.54, 7.23, 7.21], [5.62, 10.22, 4.48], [8.57, 5.73, 3.25], [2.15, 3.29, 6.46], [2.64, 4.96, 3.68], [8.71, 9.31, 2.97], [7.96, 5.35, 8.44], [9.59, 4.43, 0.17], [7.41, 1.85, 9.44], [0.58, 6.5, 9.54], [9.08, 8.64, 7.7], [3.38, 8.6, 2.31], [2.08, 3.75, 0.71], [4.09, 6.75, 10.68], [8.59, 0.39, 6.22], [0.04, 9.29, 5.18], [9.98, 9.01, 10.68], [6.24, 3.77, 3.61], [4.92, 3.74, 9.22], [4.99, 5.17, 6.3], [2.48, 1.17, 3.42]], "Zn": [[2.82, 9.56, 9.9], [10.02, 2.82, 7.19], [1.83, 1.75, 9.29]]}}, "density": {"method": "The volume that VASP's r²SCAN+rVV10 gave after the learned potential's quench.", "known_error": "It was 4% from the measured density (root mean square) in 45 oxide glasses and dense films.", "g_per_cm3": 6.33}, "thermal_conductivity": {"method": "Calculated by the harmonic theory of Allen and Feldman, in r²SCAN+rVV10 without spin, by our plane-wave PAW DFT code. That relaxed the cell's atoms again at its volume, to 0.003 eV/Å, and found its force constants by perturbation theory, at 500 eV and Γ. They were interpolated to 4×4×4 wavevectors, with the long-ranged forces of the Born charges. A mode's diffusivity sums its couplings to the others by the heat flux, and we gave that sum's delta function a Gaussian's standard deviation of 1.1 meV, which is four spacings of the lower half of the modes. The modes have Bose–Einstein statistics, and the structure is frozen at every temperature. Anharmonicity, the long free paths of sound waves, any electrons' heat and a film's interfaces are left out.", "known_error": "It usually reads low, and it failed its check on films. For about 55 bulk oxide glasses at room temperature, it gave a median 0.8 of the measured value, and 0.65 to 1.1 for eight in ten. About a quarter of those were measured as diffusivities, which we multiplied by our own heat capacities. For 19 oxide and nitride films the median was 0.8 too, but that range was 0.5 to 1.6, and it predicted the changes between one laboratory's films no better than assuming none. In–Zn and In–Ga–Zn oxides read 0.45 to 0.75, and no oxide of Hf or Zr could be checked. Other temperatures are nearly unchecked, and the cold values can be much lower still, as Si₃N₄'s was at 100 K.", "at_300_k_w_per_m_k": 0.717, "along_x_y_and_z_at_300_k_w_per_m_k": [0.716, 0.718, 0.718], "by_temperature_w_per_m_k": {"100 K": 0.402, "150 K": 0.526, "200 K": 0.612, "250 K": 0.674, "300 K": 0.717, "400 K": 0.771, "500 K": 0.801, "600 K": 0.819}}, "dielectric_response": {"method": "Perturbation theory in r²SCAN+rVV10 by our DFT code, on a shifted 2×2×2 mesh, with the ions' part from the harmonic modes at Γ. One soft mode can dominate that part in a cell.", "known_error": "These weren't themselves checked against measurements. In 356 oxide cells both constants were a median 2% above those of a method in VASP, whose static constant erred by about 25% against measured oxides. That one was 1.6 to 1.8 times too high for five of nine films with much La or Zr, and only 0.4 to 0.6 of the four highest measured constants, those of Nb₂O₅, SrTa₂O₆, LaLuO₃ and a bismuth borate.", "electronic_dielectric_constant": 4.22, "static_dielectric_constant": 15.0, "mean_born_charges_e": {"In": 3.3, "O": -2.06, "Sn": 4.02, "Zn": 2.17}}, "run_times": ["r²SCAN+rVV10 relaxation, perturbation theory with a field and Allen–Feldman sums in our DFT code (98 atoms): 680 s on 16 vCPUs (AMD EPYC)."]}